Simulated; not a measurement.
{"material": "amorphous La₆₄Si₁₈Zr₁₈ oxide", "family": "amorphous high-κ oxides", "design": {"base": "La", "second": "Si", "second_percent": 18, "third": "Zr", "third_percent": 18, "fourth": null, "fourth_percent": 0, "nitrogen": 0}, "nominal_atomic_percent": {"La": 23.88, "O": 62.69, "Si": 6.72, "Zr": 6.72}, "method": "One cell of this glass, which learned potentials quenched from the melt and DFT then relaxed. One cell's values scatter about the glass's. Springs kept the hot anions from pairing. So fast a quench leaves more disorder than a real glass has, and the composition may really crystallise or unmix. VASP then calculated the cells in r²SCAN+rVV10 at one k-point, without spin. A cell counts as relaxed if no force is over 0.15 eV/Å. A learned potential proposes how the ions follow a strain or a field, and directions in which it slides are pinned. That can leave one cell's modulus a fifth too high. The moduli are Voigt's averages, an upper bound. Neighbours are counted within 1.32 times the cation's usual distance to its three nearest anions, and their means are over the cations. The mean bond length averages each kind of bond's median. The formation energy is from the elements' crystals and molecules, whose runs had their own cutoff and k-meshes, with no correction. The electrons' responses are plain r²SCAN's. The spectrum is of independent electrons on a finer mesh, with the empty bands raised by HSE06's shift. Tauc's line is fitted where α is 30,000 to 200,000 per cm, and no gap is given where it ends well below the cells' lowest transitions. The index is at 633 nm, from ε∞ in a finite field, with that spectrum's dispersion.", "check_against_measurements": {"summary": "Against measurements on dense films and bulk glasses of oxides and oxynitrides, this method's mean error, and its root-mean-square error in a change, were: density 1% low and 5% (45 cases); Young's modulus 18% low and 21% (29 cases); index 1% high and 3% (34 cases); dielectric constant κ 3% low and 37% (76 cases); Tauc gap 13% low and 23% (31 cases, and 1 with no value). Over amorphous materials of all sorts, they were 1% high and 2% for 50 bond lengths, and 1% high and 13% for 53 coordination numbers. No formation energy or thermal conductivity was compared.", "properties": {"density": {"bar": "met", "least_change_taken_as_resolved": "12%"}, "Young's modulus": {"bar": "missed, with an error in a change of 21% (23% among films), against a bar of 11% and 64% for predicting no change", "least_change_taken_as_resolved": "26%"}, "refractive index": {"bar": "missed, with an error in a change of 4.1% among films, against a bar of 3.5% and 19% for predicting no change", "least_change_taken_as_resolved": "7%"}, "dielectric constant κ": {"bar": "missed, with an error in a change of 37% (45% among films), against a bar of 15% and 90% for predicting no change", "least_change_taken_as_resolved": "57%"}, "Tauc gap": {"bar": "missed, with an error in a change of 23%, against a bar of 9% and 39% for predicting no change", "least_change_taken_as_resolved": "26%"}, "mean bond length": {"bar": "missed, with an error in a change of 2.7% among films, against a bar of 2% and 22% for predicting no change", "least_change_taken_as_resolved": "4%"}, "mean coordination number": {"bar": "missed, with an error in a change of 13% (15% among films), against a bar of 10% and 69% for predicting no change", "least_change_taken_as_resolved": "17%"}}}, "known_limit": "In the comparison with measurements, five of nine films with much La or Zr had a calculated κ of 1.6 to 1.8 times the measured one, though two of LaLuO₃ had a third too little. So a rise in κ that comes from adding either may not be real.", "atoms_in_the_cell": {"La": 24, "O": 64, "Si": 7, "Zr": 7}, "density_g_per_cm3": 5.399, "youngs_modulus_gpa": 76.112, "mean_coordination": 5.974, "mean_bond_length_angstrom": 2.302, "formation_energy_ev_per_atom": -3.605, "static_dielectric_constant": 22.852, "refractive_index": 1.969, "tauc_gap_ev": 5.299, "bulk_modulus_gpa": 76.096, "shear_modulus_gpa": 28.543, "electronic_dielectric_constant": 3.768, "hse06_gap_between_levels_at_gamma_ev": 4.626, "failures": [], "structure_from_the_learned_potential": {"cubic_cell_side_angstrom": 11.685, "positions_angstrom": {"La": [[9.814, 5.386, 8.766], [4.284, 3.7, 5.321], [10.958, 4.482, 3.231], [10.525, 7.591, 6.115], [8.852, 11.362, 4.605], [7.674, 2.416, 7.112], [0.443, 9.603, 2.173], [6.743, 0.374, 10.695], [4.561, 4.725, 10.643], [6.872, 7.393, 8.575], [1.355, 11.594, 7.694], [4.959, 0.032, 5.68], [3.87, 2.089, 8.636], [1.021, 3.928, 7.131], [2.445, 0.218, 0.161], [5.745, 7.71, 5.152], [10.319, 9.85, 10.523], [4.746, 9.873, 2.054], [5.315, 2.058, 1.865], [2.136, 6.341, 4.033], [1.882, 1.449, 3.93], [0.465, 6.583, 11.352], [10.294, 1.276, 1.151], [8.432, 7.753, 1.305]], "O": [[11.416, 6.415, 4.32], [3.44, 7.602, 5.868], [6.591, 7.476, 2.848], [2.13, 3.295, 11.18], [4.93, 0.079, 0.689], [11.294, 7.951, 9.195], [2.673, 2.202, 6.369], [9.454, 3.133, 8.49], [5.559, 6.083, 6.86], [7.187, 0.183, 6.144], [0.303, 4.614, 9.768], [3.944, 9.148, 11.306], [5.427, 2.242, 6.9], [11.09, 0.637, 4.362], [3.01, 1.85, 1.745], [0.952, 5.41, 1.675], [2.525, 10.706, 2.118], [4.563, 1.645, 4.053], [4.39, 9.707, 4.469], [0.129, 11.203, 0.541], [9.299, 0.417, 10.851], [2.446, 3.882, 3.608], [11.14, 1.401, 7.016], [4.202, 4.387, 1.289], [8.86, 6.385, 10.94], [4.624, 5.786, 3.986], [2.006, 11.332, 5.341], [6.576, 9.039, 6.864], [1.471, 8.582, 4.02], [1.823, 6.903, 8.345], [1.835, 9.429, 9.29], [7.273, 9.91, 0.709], [3.54, 10.308, 7.214], [6.819, 10.864, 3.185], [0.438, 2.633, 2.067], [8.66, 6.747, 7.284], [11.186, 11.315, 9.013], [5.843, 10.716, 9.001], [11.239, 2.31, 10.825], [2.61, 5.174, 6.059], [7.002, 5.048, 9.634], [3.606, 4.491, 8.545], [8.371, 9.33, 9.235], [11.674, 3.077, 5.069], [6.693, 4.193, 2.515], [11.16, 5.626, 7.036], [0.842, 8.958, 6.935], [10.624, 8.247, 0.696], [8.965, 5.584, 2.168], [4.513, 7.817, 8.774], [4.029, 7.442, 1.623], [9.169, 3.029, 2.423], [1.693, 8.274, 0.711], [9.261, 9.93, 6.297], [9.161, 2.039, 5.365], [1.303, 2.27, 8.939], [3.159, 0.042, 9.559], [9.289, 10.676, 2.253], [2.955, 6.503, 11.069], [8.245, 0.685, 8.526], [8.019, 3.99, 0.239], [6.469, 6.138, 0.269], [7.621, 0.845, 1.304], [5.325, 2.428, 10.481]], "Si": [[8.194, 4.178, 1.889], [7.622, 5.342, 11.087], [7.727, 10.997, 1.83], [0.821, 3.148, 10.226], [10.766, 1.799, 5.485], [1.041, 8.298, 8.449], [3.195, 7.843, 0.25]], "Zr": [[3.615, 6.35, 7.547], [10.137, 1.325, 9.215], [5.416, 5.929, 2.207], [4.011, 9.805, 9.143], [2.166, 3.721, 1.593], [7.805, 10.424, 7.653], [2.559, 9.406, 5.453]]}}, "structure_relaxed_by_dft": {"cubic_cell_side_angstrom": 11.689, "positions_angstrom": {"La": [[9.823, 5.372, 8.795], [4.285, 3.693, 5.32], [11.001, 4.39, 3.216], [10.585, 7.562, 6.123], [8.79, 11.319, 4.504], [7.737, 2.376, 6.983], [0.349, 9.704, 2.214], [6.738, 0.395, 10.64], [4.589, 4.833, 10.667], [6.888, 7.377, 8.527], [1.361, 11.592, 7.758], [4.823, 0.098, 5.831], [3.879, 2.18, 8.708], [0.981, 3.872, 7.025], [2.41, 0.232, 0.133], [5.682, 7.77, 5.142], [10.197, 9.864, 10.554], [4.668, 9.961, 2.123], [5.348, 2.077, 1.796], [2.124, 6.352, 4.001], [1.94, 1.35, 3.811], [0.443, 6.655, 11.411], [10.285, 1.298, 1.102], [8.431, 7.728, 1.335]], "O": [[11.495, 6.235, 4.41], [3.37, 7.613, 5.854], [6.654, 7.429, 2.914], [2.124, 3.234, 11.159], [4.944, 0.053, 0.683], [11.319, 7.993, 9.316], [2.782, 2.169, 6.452], [9.498, 3.129, 8.388], [5.537, 6.148, 6.852], [7.132, 0.149, 6.059], [0.264, 4.678, 9.887], [3.905, 9.211, 11.367], [5.475, 2.305, 6.965], [11.124, 0.467, 4.282], [3.066, 1.875, 1.68], [0.947, 5.388, 1.678], [2.437, 10.885, 2.261], [4.582, 1.599, 4.037], [4.319, 9.766, 4.502], [0.127, 11.242, 0.502], [9.25, 0.466, 10.803], [2.436, 3.864, 3.593], [11.138, 1.295, 6.956], [4.206, 4.44, 1.291], [8.927, 6.363, 10.98], [4.606, 5.79, 4.002], [2.036, 11.375, 5.416], [6.525, 9.035, 6.865], [1.281, 8.606, 4.113], [1.842, 6.976, 8.388], [1.854, 9.482, 9.369], [7.5, 9.907, 0.468], [3.488, 10.228, 7.262], [6.893, 10.628, 3.015], [0.47, 2.579, 2.007], [8.723, 6.743, 7.275], [11.165, 11.292, 9.04], [5.803, 10.801, 8.94], [11.205, 2.318, 10.791], [2.622, 5.154, 6.078], [7.019, 5.085, 9.664], [3.628, 4.562, 8.599], [8.344, 9.326, 9.157], [0.051, 2.923, 4.998], [6.702, 4.195, 2.552], [11.237, 5.645, 7.136], [0.805, 9.014, 7.016], [10.616, 8.279, 0.752], [9.003, 5.564, 2.204], [4.537, 7.809, 8.852], [4.073, 7.498, 1.684], [9.163, 2.991, 2.437], [1.703, 8.318, 0.858], [9.204, 9.867, 6.171], [9.219, 1.944, 5.24], [1.235, 2.333, 8.894], [3.162, 0.097, 9.561], [9.38, 10.697, 2.171], [2.941, 6.553, 11.148], [8.271, 0.663, 8.438], [8.027, 3.991, 0.265], [6.514, 6.158, 0.314], [7.616, 0.815, 1.29], [5.307, 2.483, 10.6]], "Si": [[8.207, 4.17, 1.921], [7.655, 5.355, 11.118], [7.808, 10.936, 1.691], [0.788, 3.181, 10.226], [10.817, 1.64, 5.398], [1.036, 8.357, 8.534], [3.188, 7.89, 0.333]], "Zr": [[3.593, 6.379, 7.552], [10.14, 1.319, 9.166], [5.439, 5.937, 2.245], [4.015, 9.802, 9.183], [2.189, 3.73, 1.563], [7.799, 10.412, 7.57], [2.476, 9.421, 5.48]]}}, "run_times": ["melt and quench on the learned potential PET-MAD-S 1.6 (with VASP's single points, to correct its pressure), 6 runs (99 to 102 atoms): 3,969 to 7,747 s each on 4 vCPUs (AMD EPYC, Intel Xeon).", "r²SCAN+rVV10 relaxation in VASP, 6 runs (99 to 102 atoms): 460 to 2,014 s each on 16 vCPUs (AMD EPYC, Intel Xeon).", "r²SCAN response to a field in VASP, 4 runs (99 to 102 atoms): 2,842 to 5,243 s each on 16 vCPUs (AMD EPYC, Intel Xeon).", "r²SCAN+rVV10 force constants in VASP, 4 runs (99 to 102 atoms): 1,135 to 3,168 s each on 16 vCPUs (AMD EPYC).", "r²SCAN+rVV10 elastic constants in VASP, 6 runs (99 to 102 atoms): 1,913 to 5,215 s each on 16 vCPUs (AMD EPYC, Intel Xeon).", "HSE06 levels in VASP, 4 runs (99 to 102 atoms): 442 to 723 s each on 16 vCPUs (AMD EPYC, Intel Xeon).", "r²SCAN optical spectrum in VASP, 4 runs (99 to 102 atoms): 1,333 to 1,672 s each on 16 vCPUs (AMD EPYC, Intel Xeon)."]}